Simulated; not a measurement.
{"formula": "Mg3Ag2Ga4", "space_group": "C2/m", "property": "electric field gradients and quadrupole couplings", "method": {"name": "r²SCAN", "program": "dft", "known_error": "In our tests on 74 crystals, 83 quadrupole couplings of various elements lay typically 10% from the measured ones, and within 25% four times in five, though small ones can be far off."}, "notes": ["The gradients are for atoms at rest. Vzz is the tensor's principal value of largest size. A coupling is the size of eQVzz/h, for the isotope's tabulated quadrupole moment Q (Stone, IAEA, INDC(NDS)-0833, 2021). A site's number counts its element's sites in the structure's order."], "caution": "Some of these results are doubtful; see the notes after them.", "structure": {"cell": {"a": 9.755, "b": 4.297, "c": 8.75, "beta": 115.03}, "sites": [["Mg", "2a", 0, 0, 0], ["Mg", "4i", 0.3174, 0, 0.3758], ["Ag", "4i", 0.411, 0, 0.7419], ["Ga", "4i", 0.0087, 0, 0.3598], ["Ga", "4i", 0.2509, 0, 0.9151]], "relaxed_in": "r²SCAN", "starting_structure": "a calculated one from the Alexandria database"}, "values": {"sites": {"Mg1": {"Vzz_1e21_V_per_m2": 0.23, "asymmetry": 0.66, "isotope": "25Mg", "quadrupole_coupling_size_MHz": 1.12, "highest_NQR_line_MHz": 0.312}, "Mg2": {"Vzz_1e21_V_per_m2": 0.5, "asymmetry": 0.98, "isotope": "25Mg", "quadrupole_coupling_size_MHz": 2.41, "highest_NQR_line_MHz": 0.639}, "Ag": {"Vzz_1e21_V_per_m2": 9.63, "asymmetry": 0.24}, "Ga1": {"Vzz_1e21_V_per_m2": 3.03, "asymmetry": 0.21, "Vzz_axis": "at 86° to its shortest bond (to Ga)", "isotope": "69Ga", "quadrupole_coupling_size_MHz": 12.5, "highest_NQR_line_MHz": 6.32}, "Ga2": {"Vzz_1e21_V_per_m2": -3.96, "asymmetry": 0.91, "Vzz_axis": "towards a neighbouring Ag", "isotope": "69Ga", "quadrupole_coupling_size_MHz": 16.4, "highest_NQR_line_MHz": 9.24}}}, "ground_state": {"method": "r²SCAN", "program": "dft", "energy_above_hull_meV_per_atom": 26, "magnetic_order": "none"}, "notes_on_the_results": {"notes": ["By Löwdin's projections, Ga1's p orbital along the axis of Vzz holds 1.00 electrons, and the two across it 1.03 each on average; Ga2's p orbital along the axis of Vzz holds 1.02 electrons, and the two across it 0.84 each on average. These counts move charge from anions to cations, so they compare only between sites with like neighbours, and to about 0.03 electron. In our tests an imbalance of under 0.2 electron followed the gradient poorly.", "At Mg1, Mg2 and Ag, a coarser mesh of k-points may change the gradient by up to a quarter, or by 0.04 × 10²¹ V/m² where it is small.", "Where the asymmetry is near 1, Vzz's sign and axis say little."]}, "run_times": {"this_property": ["r²SCAN single point with electric field gradients, 2 runs (9 atoms): 23 s (1,152 k-points) and 38 s (2,700 k-points) on 16 vCPUs (AMD EPYC).", "r²SCAN single point (9 atoms, 540 k-points): 19 s on 16 vCPUs (Intel Xeon).", "Together these used 21 vCPU-minutes."]}}